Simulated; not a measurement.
{"formula": "Pt2SbAs", "space_group": "P3m1", "property": "optical response and colour of a metal", "method": {"name": "r²SCAN", "program": "dft", "known_error": "In our tests on 21 metals, its reflectance near 633 nm missed the measured one by 4 percentage points in the median, but by 19 to 28 in copper, TiN and AuAl₂, and in an earlier test by 38 in VN."}, "notes": ["The spectrum is that of independent particles, without local fields or spin–orbit coupling. The free electrons' damping isn't calculated, but taken as 0.1 eV. The transitions between bands are smeared by 0.1 eV, and their lifetimes, which would smooth peaks and dips, are left out.", "A reflectance is a flat surface's at normal incidence, and the colour is that of its mirror reflection in daylight. They and ε are means over polarisations. The film is free-standing and has that mean ε, and the sunlight is AM1.5G. The sphere is far smaller than the wavelength, and a value for a range is a mean over photon energy. The dip is the lowest clear local minimum from 390 to 750 nm, and its place is only rough.", "The lowest plasmon is taken as the first energy at which ε₁ rises through zero with an ε₂ under 2, or under 5 if that zero is sharp. The strongest peak of energy loss can lie far higher. Over 8 eV ε₁ often grazes zero, so the plasmon can be many eV wide, and another zero could have counted. Its energy hasn't been tested against measurement."], "values": {"unscreened_plasma_energy_of_free_electrons_eV": 6.41, "least_unscreened_plasma_energy_over_polarisations_eV": 5.11, "polarisation_of_plasmon_and_onset": "across c", "lowest_plasmon_eV": 14.63, "interband_onset_eV": null, "reflectance_percent": {"450 nm": 62, "550 nm": 65, "633 nm": 59, "650 nm": 58}, "permittivity_at_633_nm": {"ε1": -3.3, "ε2": 24}, "dip_in_reflectance": {"wavelength_nm": 690, "reflectance_percent": 57}, "interband_ε2": {"0.5 eV": 47, "0.75 eV": 41, "1 eV": 23, "1.25 eV": 20, "1.5 eV": 19, "2 eV": 24, "3 eV": 9.2, "5 eV": 6.4}, "plasmonic_quality_−ε1/ε2_at_633_nm": 0.14, "colour_CIELAB": {"L*": 84, "a*": -5, "b*": 2, "C*": 5}, "sunlight_absorbed_by_an_opaque_piece_percent": 33, "daylight_through_a_10_nm_film_percent": 20, "width_of_hyperbolic_range_eV": 0.0, "absorption_of_a_small_sphere_in_water_um2_per_um3": {"400 to 700 nm": 17, "700 to 1350 nm": 5.5}, "mean_interband_ε2_from_800_to_2500_nm": 29}, "structure": {"cell": {"a": 3.961, "c": 6.316}, "sites": [["Pt", "1a", 0, 0, 0], ["Pt", "1b", "1/3", "2/3", 0.2501], ["Sb", "1c", "2/3", "1/3", 0.4361], ["As", "1c", "2/3", "1/3", 0.8672]], "relaxed_in": "r²SCAN", "starting_structure": "a calculated one from the Alexandria database"}, "ground_state": {"method": "r²SCAN", "program": "dft", "energy_above_hull_meV_per_atom": 95, "magnetic_order": "none"}, "notes_on_the_results": {"notes": ["The free electrons' plasma energy is 6.41 eV (7.0 across c and 5.1 along c). The plasmon is given for light polarised across c, where the crystal conducts best. That polarisation's ε₁ first rises through zero at 4.18 eV, but with an ε₂ of 6.6 that is too damped to count as a plasmon. The lowest zero that is sharp, or has little loss, is the plasmon at 14.63 eV.", "Up to 8 eV, the mean ε₂ of the transitions between bands has local peaks of 50 at 0.6 eV, 24 at 2.0 eV, 8.5 at 4.5 eV and 7.8 at 6.0 eV. For light polarised across c, the ε₂ of the transitions between bands is already over 1 at 0.3 eV, the lowest energy that is looked at, so no onset is given. A clear window, in which it stays under 1 just above the plasmon, is looked for only where the plasmon lies under 5 eV.", "At 633 nm, by axis, ε is −5.4 + 25i across c and 0.94 + 22i along c. Depending on the polarisation, it reflects 61% across c and 54% along c, a contrast of 7 points.", "Between 0.5 and 5 eV, a small sphere of it in water absorbs with its most prominent peak at 3.67 eV, where its cross-section for each volume is 58 μm² per μm³ and ε is −2.3 + 5.8i for the polarisation that absorbs most. By 5 eV that cross-section has risen further, to 72. The sphere's plasmon needs ε₁ near −3.5 and a small ε₂.", "From 5.20 eV to 5.81 eV, ε₁ is negative for one polarisation and positive for another, and that is the widest of several such stretches. But to count as hyperbolic it has to be larger in size than ε₂ in both, and no such range is 0.05 eV wide. Within that stretch it comes nearest at 5.40 eV, where ε is 0.61 + 6.4i across c and −1.2 + 6.2i along c."]}, "run_times": {"this_property": ["r²SCAN single point with independent-particle optics (4 atoms, 847 k-points, 70 bands, k·p interpolation between the k-points): 39 s on 4 vCPUs (AMD EPYC)."]}}